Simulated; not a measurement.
{"formula": "Ag2PdO2", "space_group": "Immm", "property": "relaxed structure and ground state", "method": {"name": "r²SCAN+D3", "program": "dft", "in_general": "The crystal is relaxed with density functional theory in a plane-wave PAW code, using r²SCAN+D3, with spin. That is r²SCAN, a meta-GGA functional, with the D3(BJ) correction for dispersion forces. DFT starts from a learned potential's guess (PET-MAD or PET-OMat) where that lies near the starting structure, and from the starting structure too where the guess goes far. A few collinear magnetic orders are tried wherever a moment survives, and the relaxation keeps the starting symmetry unless such an order lowers it. All this is at 0 K, for perfectly ordered crystals, without zero-point energy, spin–orbit coupling or a Hubbard U. D3 adds an attraction between pairs of atoms, whose strength goes by their elements and their numbers of neighbours. It is used with Becke–Johnson damping and without its three-body term. D4 has one, but its pair terms differ too, since they depend on charges and have other fitted numbers. In the binding between layers, chains or molecules, that difference outweighed the triples in about half of 38 crystals that we compared. For some elements the pairs' strength can change abruptly with the number of neighbours, which put steps of up to 75 meV per atom in the energies of their measured crystals as we scaled the cells. Such steps turned up with Cr, Mn, Fe, Co, Ni, Ge, Mo, Tc, Ru, Pd, In, Sn, W, Re, Tl and Pb, though seldom with some of them."}, "notes": ["The dispersion term of r²SCAN+D3 can change abruptly with an atom's number of neighbours. As we scaled measured crystals' cells, this put steps of up to 2 meV per atom in the energies of some with Pd. We didn't check this crystal or its elements' references for such a step. One could make its cell and energy wrong."], "values": {"volume_Å3_per_atom": 13.35, "density_g_per_cm3": 8.81, "formation_energy_eV_per_atom": -0.315, "band_gap_eV": 0.3, "least_direct_gap_eV": 1.16, "magnetic_order": "none"}, "structure": {"cell": {"a": 2.991, "b": 4.545, "c": 9.825}, "sites": [["Ag", "4i", 0, 0, 0.3577], ["Pd", "2a", 0, 0, 0], ["O", "4j", 0.5, 0, 0.1412]], "relaxed_in": "r²SCAN+D3", "starting_structure": "a measured one from the Crystallography Open Database", "before_relaxation": {"space_group": "Immm", "cell": {"a": 3.008, "b": 4.555, "c": 9.898}, "sites": [["Ag", "4i", 0, 0, 0.3576], ["Pd", "2a", 0, 0, 0], ["O", "4j", 0.5, 0, 0.1373]]}}, "measured": ["Measured at an unlisted temperature: a = 3.008 Å, b = 4.555 Å and c = 9.898 Å (Schreyer and Jansen, Solid State Sciences, 2001; COD 1509691). The relaxed volume is 1.5% smaller. In the measured cell, the relaxed fractional coordinates put every atom within 0.04 Å of its measured place."], "notes_on_the_results": {"notes": ["Relaxed Ag₂PdO₂: space group Immm, 5 atoms in the primitive cell, 13.35 Å³ per atom, 8.81 g/cm³", "Neighbours: Ag has 4 O (2 at 2.27 and 2 at 2.60 Å, the nearest two 179° apart), 3 Ag (1 at 2.80 and 2 at 2.99 Å) and 4 Pd at 3.06 Å. Pd has 4 O at 2.04 Å, 2 Pd at 2.99 Å and 8 Ag at 3.06 Å. O has 2 Pd at 2.04 Å (94° apart) and 4 Ag (2 at 2.27 and 2 at 2.60 Å).", "Formation energy: −0.315 eV per atom, from fcc Ag (space group Fm-3m), fcc Pd (space group Fm-3m, ferromagnetic in r²SCAN+D3, unlike the real metal; the moments lower it by about 10 meV per atom) and O₂ molecules.", "Magnetism: no moments survive from a start with parallel spins.", "Band gap (r²SCAN+D3): 0.30 eV, indirect, from the zone-boundary point k = (0.5, 0.5, 0.5) to Γ. The least direct gap is 1.16 eV, at Γ. Here k is in the reciprocal axes of the conventional cell."]}, "run_times": {"this_calculation": ["r²SCAN+D3 single point, 4 runs (5 atoms): from 2 s (200 k-points, light settings) to 7 s (135 k-points, spin-polarised) on 4 vCPUs (AMD EPYC), summing to 19 s.", "r²SCAN+D3 relaxation, 2 runs (5 atoms): 10 s (588 k-points, 2 steps) and 31 s (320 k-points, 10 steps) on 4 vCPUs (AMD EPYC).", "r²SCAN+D3 single point with band energies, 2 runs (5 atoms, 432 k-points): 4 s (bands at 21 k-points) and 9 s (bands at 307 k-points) on 4 vCPUs (AMD EPYC).", "s-dftd3, D3 dispersion energies at several volumes (5 atoms): 1 s on 4 vCPUs (AMD EPYC).", "Together these used 4.9 vCPU-minutes."]}}